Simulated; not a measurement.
{"formula": "La4CoO8", "space_group": "C2/c", "property": "band gap", "method": {"name": "HSE06, without phonons or spin–orbit coupling", "program": "dft", "known_error": "In our tests on 44 magnetic insulators of 3d metals, HSE06 missed the measured gap, mostly an edge of absorption, by 0.7 eV on average, and was usually too wide."}, "notes": ["The least direct gap is taken within one spin.", "HSE06's band edges were sought on its k-mesh, at points where the ground state's bands lie at or near their edges, and where its own levels pointed to a narrower gap. So a place that symmetry doesn't fix is usually taken from those bands, and is only rough.", "Excitations within a partly filled d shell can absorb light far below this gap.", "Coordinates of k are in the reciprocal axes of the conventional cell.", "The remaining notes are on the crystal's structure and ground state.", "r²SCAN+U can choose the wrong magnetic order, or give one to a crystal that really has none."], "caution": "The crystal's structure or ground state is in some doubt; see the notes after the results.", "values": {"band_gap_eV": 2.66, "gap_type": "indirect", "valence_top_at": "near k = (0.41, 0.4, −0.2)", "conduction_bottom_at": "zone-boundary point k = (0, 0, 0.5)", "least_direct_gap_eV": 2.72, "least_direct_gap_at": "Γ", "sizes_of_the_largest_moments_within_atomic_spheres_μB": {"Co": 0.94}}, "structure": {"cell": {"a": 7.537, "b": 7.539, "c": 13.313, "beta": 106.32}, "sites": [["La", "8f", 0.1869, 0.1243, 0.1159], ["La", "8f", 0.1939, 0.3868, 0.617], ["Co", "4e", 0, 0.3729, 0.25], ["O", "4e", 0, 0.1311, 0.25], ["O", "4e", 0, 0.6143, 0.25], ["O", "8f", 0.0727, 0.3713, 0.4094], ["O", "8f", 0.1209, 0.102, 0.9386], ["O", "8f", 0.2437, 0.3719, 0.2541]], "relaxed_in": "r²SCAN+U (U = 2.3 eV on Co)", "starting_structure": "a calculated one from the Alexandria database"}, "ground_state": {"method": "r²SCAN+U", "program": "dft", "energy_above_hull_meV_per_atom": 63, "band_gap_eV": 1.47, "magnetic_order": "ferromagnetic", "kind_of_order_is_decided_in_this_method": false}, "notes_on_the_results": {"notes": ["Both edges belong to the minority spin.", "The remaining notes are on the crystal's structure and ground state.", "The crystal's relaxation began in space group I4_1/amd with 26 atoms in the primitive cell, and didn't keep that symmetry.", "The magnetic order is undecided, since the lowest states are too close to rank with confidence.", "The gap depends on the order: in r²SCAN+U and on the same k-points, another state, with opposed spins and no net moment, has a gap that is 0.14 eV wider."]}, "run_times": {"this_property": ["HSE06 single point with band energies (26 atoms, 30 k-points, bands at 6 k-points, spin-polarised): 2.1 min on 16 vCPUs (AMD EPYC)."]}}